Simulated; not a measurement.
{"formula": "CuGaTe2", "space_group": "I-42d", "property": "surface energy and band edges", "of": {"face": "(1 0 1)", "terminations": ["half a plane of Cu, with Te at 0.67 Å beneath it as cut", "half a plane of Cu, with Te at 0.61 Å beneath it as cut"]}, "method": {"name": "r²SCAN+rVV10 on a slab", "program": "dft"}, "notes": ["The cut leaves half of one plane on each side, and a face that ends in a whole plane can have very different values.", "The cut breaks 7.5 Cu–Te (2.55 Å) and 2.5 Ga–Te (2.64 Å) bonds per nm², for the two new faces together.", "The slab's two sides differ, so its energy and stress are their means, and any pair of numbers is in the order of the terminations.", "The slab is bare and stoichiometric. A learned potential (PET-OMat) chose its cut.", "The values leave out spin–orbit coupling.", "The remaining notes are on the crystal's structure and ground state.", "r²SCAN+rVV10 puts Cu's and Ag's filled d levels too high, so such a compound's gap is typically 0.6 to 1.1 eV too narrow, and can close.", "With spin–orbit coupling a gap in r²SCAN+rVV10 is usually too narrow, so it needn't be nearer the real one than the gap without."], "caution": "Some of these results are doubtful; see the notes after them.", "structure": {"cell": {"a": 6.002, "c": 11.954}, "sites": [["Cu", "4a", 0, 0, 0], ["Ga", "4b", 0, 0, 0.5], ["Te", "8d", 0.2382, 0.25, 0.125]], "relaxed_in": "r²SCAN+rVV10", "starting_structure": "a calculated one from the Materials Project", "slab": {"atoms": 64, "thickness_A": 21.5, "surface_cell": {"a": 7.33, "b": 11.21, "gamma": 102.4}}}, "values": {"mean_surface_energy_J_per_m2": null, "ionisation_energy_eV": null, "electron_affinity_eV": null}, "ground_state": {"method": "r²SCAN+rVV10", "program": "dft", "energy_above_hull_meV_per_atom": 0, "magnetic_order": "none"}, "notes_on_the_results": {"notes": ["As cut, the slab has an electric field inside, from a polar cut or from charge that passes between its sides, and it wasn't relaxed. Another termination of this face needn't have one. Such a field tilts a slab's levels, and makes its energy depend on its thickness. So its figures are unreliable, and none is given as a value.", "The remaining notes are on the crystal's structure and ground state.", "Learned potentials relaxed some other structures of this formula and put them higher, and DFT didn't calculate them, so one may still be lower."], "on_the_method": {"known_error": "None applies, since it gives no value."}}, "run_times": {"this_property": ["The learned potential PET-OMat, first guess at the structure, which DFT may not use (8 atoms): 11 s on 4 vCPUs (AMD EPYC).", "The learned potential PET-OMat, screening and relaxations of candidate slabs, 3 runs (at most 128 atoms): from 46 s (1 face) to 3.3 min (13 faces) on 16 vCPUs, summing to 5.3 min.", "r²SCAN+rVV10 relaxation in a fixed cell, 6 runs (cell with vacuum): from 2.8 min (24 atoms, 16 k-points, 4 steps) to 20 min (40 atoms, 16 k-points, 5 steps) on 16 vCPUs, summing to 52 min.", "r²SCAN+rVV10 single point, 16 runs: from 29 s (16 atoms, 90 k-points) to 11 min (64 atoms, 12 k-points, cell with vacuum) on 16 vCPUs, summing to 45 min.", "r²SCAN+rVV10 single point, 4 runs: from 29 s (8 atoms, 128 k-points) to 1.7 min (24 atoms, 9 k-points, cell with vacuum) on 4 vCPUs (AMD EPYC), summing to 3.9 min.", "r²SCAN+rVV10 single point (64 atoms, 40 k-points, cell with vacuum): 27 min on 32 vCPUs (AMD EPYC).", "r²SCAN+rVV10 single point with band energies, 3 runs (cell with vacuum): from 4.7 min (32 atoms, 20 k-points, bands at 20 k-points) to 14 min (64 atoms, 15 k-points, bands at 14 k-points) on 16 vCPUs, summing to 31 min.", "r²SCAN+rVV10 single point with band energies, 2 runs (8 atoms, bands at 1 k-point): 27 s (75 k-points) and 30 s (5×5×5 k-mesh) on 4 vCPUs (AMD EPYC).", "HSE06 single point with band energies (8 atoms, 75 k-points, bands at 3 k-points): 41 s on 16 vCPUs (AMD EPYC).", "HSE06 single point, 2 runs (24 atoms, 9 k-points, cell with vacuum): 6.3 to 9.5 min each on 16 vCPUs.", "HSE06 single point (48 atoms, 6 k-points, cell with vacuum): 47 min on 32 vCPUs (Intel Xeon).", "Together these used 80 vCPU-hours.", "These runs were for 5 cuts of its faces together."]}}